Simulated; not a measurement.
{"film": "amorphous SiO₂ with one OH group to six Si", "gas": "HCl", "method": "Plane-wave PAW DFT in VASP 6.6.1, at Γ, in fixed periodic cells with one neutral molecule or atom of the gas. The learned potential PET-MAD-S 1.6, with D3, proposed the sites and paths, and chose the optimiser's steps. Any structure here was then relaxed on r²SCAN+rVV10's own forces, with a cutoff of 400 eV and VASP's standard PAW datasets for most non-metals. Those settings also gave the vibrations, and leave multiple bonds such as N₂'s about 1% too long. Energies are single points at those structures, with more accurate datasets and a cutoff of 600 eV, in r²SCAN+rVV10, rev-vdW-DF2, PBE0-D3(BJ) and r²SCAN. The last lacks long-range dispersion, and any of them may prefer another site or path than the first's. Spin is assumed to be absent. Energies have no zero-point or thermal term, unless they say so.", "cells": "The film is modelled by 5 periodic cells, with no surface, which were chosen from 12 for a low energy and a wide gap. Each was built from chosen groups, with no dangling bond, by Wooten, Winer and Weaire's bond switching on our own rough springs, at a chosen 2.15 g/cm³, so its chemistry is assumed, and a deposited film has more defects. The learned potential PET-MAD-S 1.6 then relaxed each, with or without a brief anneal, and kept whichever of 60 or more local disturbances lowered it, and r²SCAN+rVV10 relaxed it to zero stress. This case tried 5 of them, with their atoms relaxed again in VASP.", "check_against_measurements": "This case has no verdict of its own. r²SCAN+rVV10's medians, with zero-point energy, were compared with measurements by marks that were set beforehand. For He, Ne, H₂, O₂, Ar and N₂ in plain, melt-quenched amorphous SiO₂ they're 0.07 eV from silica glass's heats of solution on average, and five bind too strongly. That passes the mark of 0.1 eV, but is 64% of their mean size, so it shows little more than that they're small. SiO₂ of ordinary density that was built by bond switching does the same.", "known_errors": "These are in r²SCAN+rVV10, with percentages of the values' mean size. A case's cells scatter by 0.12 eV (33%) on average, as a standard deviation, so a median of five is itself rough. In cells of 22 films, nearly all of light elements, eight k-points, relaxing at the final settings, or single points in a second code (our DFT code) each moved the value by at most 0.006 eV (under 2%) on average, as did eight copies of the cell with one molecule, in the learned potential. A harder search from another seed found a site more than 0.05 eV lower in 1 of 30 cells, by 0.38 eV (57% of that one).", "film_alone": {"atoms_in_a_cell": {"Si": 36, "O": 75, "H": 6}, "density_g_per_cm3": 2.19, "median_gap_at_Γ_eV": {"r²SCAN+rVV10": 6.13, "rev-vdW-DF2": 5.36, "PBE0-D3(BJ)": 8.2, "r²SCAN": 6.26}}, "definitions": "A cell's energy of solution is that of moving one molecule or atom from the vacuum to the lowest site found in that cell, and is negative where it binds. The gas has to stay whole, with no new covalent bond, though it may bind to a metal's ion, and H₂O, NH₃, HF and H₂ to any cation. The potential relaxed it from dozens of starts in each cell, and r²SCAN+rVV10 from the lowest few of those. A real film also has rare sites that cells so small lack, which could hold the first of a gas more tightly. The gas's vibrations are harmonic, with the film held. One whose force constant is negative or under 0.05 eV/Å² is listed as soft, and is raised to that wherever it's used. The film's strain energy is that of its atoms as they stand, with the gas taken away, minus the relaxed film's. Two of the film's atoms count as bonded up to 0.33 Å beyond their covalent radii's sum, but not a metal to a metal, Si or Ge, nor two cations that only share an edge. A bond is listed as broken or made only if their distance also changes by more than 0.5 Å.", "cells_with_a_value": 5, "free_gas_in_r²SCAN+rVV10": {"bonds_Å": [1.277], "wavenumbers_per_cm": [2950]}, "median_energy_of_solution_eV": {"r²SCAN+rVV10": -0.47, "rev-vdW-DF2": -0.4, "PBE0-D3(BJ)": -0.46, "r²SCAN": -0.23}, "methods_with_dispersion_agree": {"on_the_sign": true, "spread_eV": 0.07, "as_a_percent_of_r²SCAN+rVV10's": 15}, "r²SCAN+rVV10's_median_with_the_gas's_zero-point_energy_eV": -0.42, "by_cell": {"cell 1": {"energy_above_the_free_gas_eV": {"r²SCAN+rVV10": -0.43, "rev-vdW-DF2": -0.4, "PBE0-D3(BJ)": -0.43, "r²SCAN": -0.19}, "r²SCAN+rVV10": {"zero-point_energy_above_the_free_gas's_eV": 0.05, "gas's_wavenumbers_per_cm": [50, 60, 100, 360, 460, 2710], "gas's_bonds_Å": [1.295], "nearest_contacts_Å": "H···O 1.87, H···O 2.93, H···Si 2.98, H···Si 3.06, H···O 3.27, Cl···O 3.29", "gas's_Bader_charge": 0.0, "from_its_centre_to_the_untouched_film's_nearest_atom_Å": 3.1, "film's_largest_move_Å": "O 0.06", "film's_strain_energy_eV": 0.03, "film's_bonds_changed": "none", "gas's_atoms_from_its_centre_Å": "Cl 0.02 0.02 0.03; H -0.65 -0.56 -0.92", "film's_atoms_within_4_Å_of_that_centre": "O -1.92 -1.18 -2.15; O 0.73 -1.81 2.66; O -1.65 2.67 1.19; O 2.65 -0.87 -2.17; O 1.29 1.24 -3.05; O -2.87 -2.25 0.00; O 3.00 -0.43 2.19; O -1.12 2.39 -2.79; O -1.82 -2.49 2.40; O -3.02 2.28 -1.06; Si -3.11 2.43 0.53"}}, "cell 2": {"energy_above_the_free_gas_eV": {"r²SCAN+rVV10": -0.55, "rev-vdW-DF2": -0.54, "PBE0-D3(BJ)": -0.55, "r²SCAN": -0.31}, "r²SCAN+rVV10": {"zero-point_energy_above_the_free_gas's_eV": 0.05, "gas's_wavenumbers_per_cm": [40, 70, 80, 400, 500, 2670], "gas's_bonds_Å": [1.3], "nearest_contacts_Å": "H···O 2.00, H···H 2.48, Cl···H 2.79, H···O 2.95, H···O 3.16, H···Si 3.16", "gas's_Bader_charge": 0.0, "from_its_centre_to_the_untouched_film's_nearest_atom_Å": 3.33, "film's_largest_move_Å": "H 1.17", "film's_strain_energy_eV": 0.1, "film's_bonds_changed": "none", "gas's_atoms_from_its_centre_Å": "Cl -0.02 -0.03 0.01; H 0.81 0.91 -0.35", "film's_atoms_within_4_Å_of_that_centre": "H 1.27 -2.46 0.43; O 2.01 2.36 -0.99; O 0.61 2.03 2.59; O 1.78 -0.32 -2.84; O -3.09 1.81 0.07; O 1.62 -3.24 -0.03; O -3.57 -0.76 0.14; H 2.87 2.28 -0.53; O -0.25 -2.03 -3.10; O -1.21 3.32 1.27; O -2.62 -0.90 2.64; Si -0.84 2.70 2.71; O -2.01 1.63 3.03; Si -3.90 0.61 -0.65"}}, "cell 3": {"energy_above_the_free_gas_eV": {"r²SCAN+rVV10": -0.52, "rev-vdW-DF2": -0.46, "PBE0-D3(BJ)": -0.47, "r²SCAN": -0.25}, "r²SCAN+rVV10": {"zero-point_energy_above_the_free_gas's_eV": 0.06, "gas's_wavenumbers_per_cm": [80, 130, 160, 560, 760, 2280], "gas's_bonds_Å": [1.329], "nearest_contacts_Å": "H···O 1.69, Cl···H 2.08, H···H 2.33, H···Si 2.72, H···O 2.74, Cl···O 3.03", "gas's_Bader_charge": 0.0, "from_its_centre_to_the_untouched_film's_nearest_atom_Å": 2.49, "film's_largest_move_Å": "H 1.11", "film's_strain_energy_eV": 0.15, "film's_bonds_changed": "none", "gas's_atoms_from_its_centre_Å": "Cl -0.02 0.01 -0.03; H 0.69 -0.34 1.04", "film's_atoms_within_4_Å_of_that_centre": "H -1.36 -1.56 0.22; O 1.79 -0.66 2.28; O -2.00 -2.20 0.59; O -0.10 3.14 0.21; O 2.43 -1.94 -0.85; O 2.83 1.36 1.05; O 1.99 2.46 -1.23; O -1.31 -1.70 -2.69; O -3.31 1.15 -0.02; H 1.89 -1.58 2.61; O -1.39 -1.29 3.06; Si 0.66 3.40 -1.17; Si 3.21 1.70 -0.50; O 0.29 -3.35 -1.49; O -2.78 0.43 -2.43; Si 3.23 0.05 1.92; O 3.62 0.34 -1.28; O -2.07 2.69 1.84; Si -2.02 -2.50 2.16; O -0.24 3.10 -2.48"}}, "cell 4": {"energy_above_the_free_gas_eV": {"r²SCAN+rVV10": -0.47, "rev-vdW-DF2": -0.4, "PBE0-D3(BJ)": -0.46, "r²SCAN": -0.23}, "r²SCAN+rVV10": {"zero-point_energy_above_the_free_gas's_eV": 0.06, "gas's_wavenumbers_per_cm": [70, 70, 110, 460, 510, 2630], "gas's_bonds_Å": [1.302], "nearest_contacts_Å": "H···O 1.86, H···H 2.33, H···O 2.79, H···Si 2.87, H···Si 3.00, H···O 3.21", "gas's_Bader_charge": 0.0, "from_its_centre_to_the_untouched_film's_nearest_atom_Å": 2.8, "film's_largest_move_Å": "H 1.06", "film's_strain_energy_eV": 0.09, "film's_bonds_changed": "none", "gas's_atoms_from_its_centre_Å": "Cl 0.01 0.02 0.02; H -0.48 -0.81 -0.84", "film's_atoms_within_4_Å_of_that_centre": "H -1.61 1.16 -1.35; O -0.95 -1.90 -2.28; O -2.18 1.00 -2.11; O 2.61 1.93 -0.51; O -3.31 -0.43 0.64; O -2.09 0.22 2.92; O -0.76 3.44 0.90; O 0.50 3.35 -1.36; Si 1.91 2.67 -1.77; O 1.65 1.63 -2.98; Si -3.26 0.61 1.85; O -2.98 2.11 1.32; Si 0.36 -2.16 -3.23; O 0.91 -0.76 -3.74; O 3.95 -0.32 -0.09"}}, "cell 5": {"energy_above_the_free_gas_eV": {"r²SCAN+rVV10": -0.46, "rev-vdW-DF2": -0.35, "PBE0-D3(BJ)": -0.4, "r²SCAN": -0.19}, "r²SCAN+rVV10": {"zero-point_energy_above_the_free_gas's_eV": 0.06, "gas's_wavenumbers_per_cm": [70, 90, 150, 520, 660, 2400], "gas's_bonds_Å": [1.318], "nearest_contacts_Å": "H···O 1.69, H···H 2.23, H···Si 2.70, H···O 2.81, Cl···H 2.89, Cl···O 3.06", "gas's_Bader_charge": -0.02, "from_its_centre_to_the_untouched_film's_nearest_atom_Å": 2.79, "film's_largest_move_Å": "H 0.66", "film's_strain_energy_eV": 0.08, "film's_bonds_changed": "none", "gas's_atoms_from_its_centre_Å": "Cl 0.01 0.03 -0.01; H -0.48 -1.17 0.20", "film's_atoms_within_4_Å_of_that_centre": "H -1.25 1.95 -1.76; O -1.40 -2.55 0.50; O 0.29 3.06 -0.33; H 2.87 1.26 -0.35; O 1.71 -1.38 -2.46; O -0.03 2.45 2.22; O 1.09 0.25 3.13; O 3.23 -0.84 -0.24; H -1.25 -2.88 1.41; O -2.60 -1.66 -1.59; O -2.06 1.83 -2.27; O -0.74 -1.01 -3.39; O 2.86 2.23 -0.37; Si 1.70 3.04 -1.15; Si 2.82 -1.89 -1.42; Si -2.88 -2.36 -0.17; O 1.43 2.41 -2.63; Si 0.16 3.67 1.18; O 2.19 -3.20 -0.69; Si 0.77 1.80 3.45"}}}, "run_times": ["r²SCAN+rVV10 relaxation and vibrations of the free gas, in VASP (2 atoms): 303 s on 16 vCPUs (Intel Xeon).", "single points in r²SCAN+rVV10, then rev-vdW-DF2, then r²SCAN, then PBE0-D3(BJ), in VASP, 16 runs (2 to 119 atoms): 176 to 2,023 s each on 16 vCPUs (AMD EPYC, Intel Xeon).", "r²SCAN+rVV10 relaxation of the film alone, in VASP, 11 runs (117 atoms): 204 to 1,306 s each on 16 vCPUs (AMD EPYC, Intel Xeon).", "the search for sites and paths with the learned potential PET-MAD-S 1.6, 5 runs (119 atoms): 2,812 to 10,692 s each on 16 vCPUs (AMD EPYC).", "r²SCAN+rVV10 relaxation of the gas at a site, in VASP, 20 runs (119 atoms): 139 to 1,159 s each on 16 vCPUs (AMD EPYC, Intel Xeon).", "r²SCAN+rVV10 search for the saddle at a top, in VASP, 23 runs (119 atoms): 368 to 1,753 s each on 16 vCPUs (AMD EPYC, Intel Xeon).", "r²SCAN+rVV10 relaxations from both sides of the highest top, in VASP, 5 runs (119 atoms): 963 to 2,340 s each on 16 vCPUs (AMD EPYC, Intel Xeon).", "single points in r²SCAN+rVV10, in VASP, 10 runs (117 atoms): 262 to 479 s each on 16 vCPUs (AMD EPYC, Intel Xeon).", "r²SCAN+rVV10 vibrations of the gas in the held film, in VASP, 10 runs (119 atoms): 585 to 1,040 s each on 16 vCPUs (AMD EPYC, Intel Xeon)."]}